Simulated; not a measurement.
{"formula": "NH4N5", "space_group": "Pcca", "property": "refractive index and optical absorption", "method": {"name": "r²SCAN+rVV10 by independent particles, moved to HSE06's gap, without excitons, local fields, phonons or spin–orbit coupling", "program": "dft", "known_error": "In our tests on three crystals of molecules or rare-gas atoms the refractive index was 6 to 9% too high, partly because their relaxed cells are denser than the measured ones."}, "notes": ["Local fields, which are strong in a molecule or a molecular ion, would lower the index most along its bonds, and can halve the birefringence.", "The onsets rest on HSE06's gap, which is too narrow in such crystals, and leave out excitons, which lower a real edge and so take back much of that error, or reverse it. In our two tests, that gap lay 0.3 and 0.4 eV above the measured edge of absorption.", "The remaining notes are on the crystal's structure and ground state.", "In a crystal of molecules, the gap in r²SCAN+rVV10 was typically 35 to 45% narrower than by G₀W₀ in our tests."], "values": {"refractive_index_at_long_wavelengths": 1.63, "electronic_permittivity": 2.66, "refractive_index_at_589_nm": 1.65, "refractive_index_at_589_nm_by_polarisation": {"along a": 1.68, "along b": 1.52, "along c": 1.73}, "birefringence_at_long_wavelengths": 0.206, "birefringence_at_589_nm": 0.215, "abbe_number": 56, "onset_of_direct_absorption_at_1_per_μm_eV": 7.51, "onset_above_band_gap_eV": 0.34, "onset_of_direct_absorption_at_10_per_μm_eV": 7.78, "direct_absorption_at_589_nm_per_μm": 0, "efficiency_of_an_ideal_solar_cell_0.5_μm_thick_by_direct_absorption_percent": 0.0}, "structure": {"cell": {"a": 9.768, "b": 3.587, "c": 10.274}, "sites": [["N", "4c", 0, 0.4468, 0.25], ["N", "4d", 0.25, 0, 0.1275], ["N", "8f", 0.152, 0.1281, 0.5521], ["N", "8f", 0.1892, 0.0786, 0.43], ["H", "8f", 0.0449, 0.3918, 0.6785], ["H", "8f", 0.0742, 0.2857, 0.2951]], "relaxed_in": "r²SCAN+rVV10", "starting_structure": "a measured one from the Crystallography Open Database"}, "ground_state": {"method": "r²SCAN+rVV10", "program": "dft", "energy_above_hull_meV_per_atom": 213, "magnetic_order": "none"}, "notes_on_the_results": {"notes": ["Every transition is moved up by 1.47 eV, which makes the least direct gap 7.25 eV, as in HSE06. The band gap in HSE06 is 7.18 eV, and without phonons nothing is absorbed between the two.", "The transition across r²SCAN+rVV10's least direct gap, at Γ, is forbidden or nearly so: its Kane energy 2|p|²/m is under 0.01 eV. The first transition at that point whose mean Kane energy is 1 eV or more lies 0.66 eV higher.", "Some polarisation reaches 1 per μm at 7.43 eV, and at 7.57 eV all of them do, a spread of 0.13 eV. By axis, it is first reached at 7.55 eV along a, 7.43 eV along b and 7.57 eV along c.", "Up to 14 eV, the mean ε₂, smoothed by 0.1 eV, has a peak of 10 at 8.5 eV.", "The remaining notes are on the crystal's structure and ground state.", "Its volume ends 7% smaller and its cell's b ends 9% shorter than in the measured structure from which it began. The calculation leaves out thermal and zero-point expansion."]}, "run_times": {"this_property": ["HSE06 single point with band energies (40 atoms, 24 k-points, bands at 6 k-points): 19 s on 16 vCPUs (AMD EPYC).", "r²SCAN+rVV10 single point with independent-particle optics (40 atoms, 60 k-points, 30-point k-mesh for the optics, 165 bands, k·p interpolation between the k-points): 19 s on 16 vCPUs (AMD EPYC).", "r²SCAN+rVV10 single point with independent-particle optics (40 atoms, 60 k-points, 1 k-point for the optics, 68 empty bands): 12 s on 16 vCPUs (AMD EPYC).", "Together these used 13 vCPU-minutes."]}}